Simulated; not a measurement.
{"formula": "La4RuRh", "space_group": "C2/c", "property": "optical response and colour of a metal", "method": {"name": "r²SCAN", "program": "dft", "known_error": "In our tests on 21 metals, its reflectance near 633 nm missed the measured one by 4 percentage points in the median, but by 19 to 28 in copper, TiN and AuAl₂, and in an earlier test by 38 in VN."}, "notes": ["The spectrum is that of independent particles, without local fields or spin–orbit coupling. The free electrons' damping isn't calculated, but taken as 0.1 eV. The transitions between bands are smeared by 0.1 eV, and their lifetimes, which would smooth peaks and dips, are left out.", "A reflectance is a flat surface's at normal incidence, and the colour is that of its mirror reflection in daylight. They and ε are means over polarisations. The film is free-standing and has that mean ε, and the sunlight is AM1.5G. The sphere is far smaller than the wavelength, and a value for a range is a mean over photon energy. The dip is the lowest clear local minimum from 390 to 750 nm, and its place is only rough.", "r²SCAN misplaces the f levels of La, so the transitions from or to them are unreliable.", "The lowest plasmon is taken as the first energy at which ε₁ rises through zero with an ε₂ under 2, or under 5 if that zero is sharp. The strongest peak of energy loss can lie far higher. Over 8 eV ε₁ often grazes zero, so the plasmon can be many eV wide, and another zero could have counted. Its energy hasn't been tested against measurement."], "values": {"unscreened_plasma_energy_of_free_electrons_eV": 3.09, "least_unscreened_plasma_energy_over_polarisations_eV": 2.12, "polarisation_of_plasmon_and_onset": "in the direction in which the crystal conducts best", "lowest_plasmon_eV": 10.97, "interband_onset_eV": null, "reflectance_percent": {"450 nm": 48, "550 nm": 49, "633 nm": 51, "650 nm": 53}, "permittivity_at_633_nm": {"ε1": -0.66, "ε2": 15}, "dip_in_reflectance": {"wavelength_nm": 450, "reflectance_percent": 48}, "interband_ε2": {"0.5 eV": 51, "0.75 eV": 43, "1 eV": 29, "1.25 eV": 28, "1.5 eV": 25, "2 eV": 15, "3 eV": 15, "5 eV": 6.2}, "plasmonic_quality_−ε1/ε2_at_633_nm": 0.04, "colour_CIELAB": {"L*": 75, "a*": 1, "b*": 1, "C*": 1}, "sunlight_absorbed_by_an_opaque_piece_percent": 44, "daylight_through_a_10_nm_film_percent": 28, "width_of_hyperbolic_range_eV": 0.0, "absorption_of_a_small_sphere_in_water_um2_per_um3": {"400 to 700 nm": 16, "700 to 1350 nm": 5.4}, "mean_interband_ε2_from_800_to_2500_nm": 34}, "structure": {"cell": {"a": 8.54, "b": 15.541, "c": 7.056, "beta": 127.18}, "sites": [["La", "8f", 0.2362, 0.1973, 0.2386], ["La", "8f", 0.2511, 0.0512, 0.7466], ["Ru", "4e", 0, 0.0948, 0.25], ["Rh", "4e", 0, 0.5858, 0.25]], "relaxed_in": "r²SCAN", "starting_structure": "a calculated one from the Alexandria database"}, "ground_state": {"method": "r²SCAN", "program": "dft", "energy_above_hull_meV_per_atom": 24, "magnetic_order": "none"}, "notes_on_the_results": {"notes": ["The free electrons' plasma energy is 3.09 eV (3.6 along a, 3.3 perpendicular to the ab plane and 2.1 along b). The plasmon is given for light polarised in the direction in which the crystal conducts best. That polarisation's ε₁ first rises through zero at 1.06 eV, but with an ε₂ of 28 that is too damped to count as a plasmon. The lowest zero that is sharp, or has little loss, is the plasmon at 10.97 eV.", "For light polarised in the direction in which the crystal conducts best, the ε₂ of the transitions between bands is already over 1 at 0.3 eV, the lowest energy that is looked at, so no onset is given. A clear window, in which it stays under 1 just above the plasmon, is looked for only where the plasmon lies under 5 eV.", "At 633 nm, by axis, ε is −2.7 + 15i at 63° from a, −2.3 + 14i at 26° from c and 3.0 + 17i along b. Depending on the polarisation, the reflectance runs from 48 to 54%, a contrast of 6 points.", "The absorption of a small sphere of it in water has no strong, clear peak between 0.5 and 5 eV, but rises to 86 μm² per μm³ by 5 eV. The sphere's plasmon needs ε₁ near −3.5 and a small ε₂.", "From 0.88 eV to 3.36 eV, ε₁ is negative for one polarisation and positive for another, and that is the widest of several such stretches. But to count as hyperbolic it has to be larger in size than ε₂ in both, and no such range is 0.05 eV wide. Within that stretch it comes nearest at 1.47 eV, where ε is −8.4 + 26i nearly perpendicular to the ab plane and 7.6 + 24i along b."]}, "run_times": {"this_property": ["r²SCAN single point with independent-particle optics (12 atoms, 160 k-points, 295 bands, k·p interpolation between the k-points): 4.3 min on 16 vCPUs (Intel Xeon)."]}}